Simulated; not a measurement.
{"formula": "Ni3Ge4", "space_group": "C2/m", "property": "surface energy and work function", "of": {"face": "(1 0 0)", "terminations": ["Ge, with Ni at 0.36 Å beneath it as cut", "Ge, with Ni at 0.72 Å beneath it as cut"]}, "method": {"name": "r²SCAN on a slab", "program": "dft", "known_error": "In our r²SCAN tests, work functions were 0.2 eV too low on average and up to 0.7 (37 faces of 16 crystals), and five elements' mean surface energies within 21% of measurement; compounds' are untested."}, "notes": ["The slab has no spin, so any moment that Ni would take up at the face is left out.", "The surface stress is rough: in our test on one face of a metal, it went from 0.8 to 1.9 N/m with the mesh and the thickness.", "The cut breaks 22.2 Ni–Ge (2.34 to 2.68 Å) and 5.6 Ni–Ni (2.54 Å) bonds per nm², for the two new faces together.", "The slab's two sides differ, so its energy and stress are their means, and any pair of numbers is in the order of the terminations.", "The slab is bare and stoichiometric. A learned potential (PET-OMat) chose its cut and starting positions, from which r²SCAN relaxed it, with its middle held. A reconstruction may have been missed, and no other thickness was tried."], "structure": {"cell": {"a": 11.206, "b": 3.734, "c": 4.819, "beta": 102.93}, "sites": [["Ni", "2a", 0, 0, 0], ["Ni", "4i", 0.2106, 0, 0.3332], ["Ge", "4i", 0.1776, 0, 0.8207], ["Ge", "4i", 0.4341, 0, 0.6801]], "relaxed_in": "r²SCAN", "starting_structure": "a calculated one from the Alexandria database", "slab": {"atoms": 21, "thickness_A": 16.4, "surface_cell": {"a": 3.73, "b": 4.82, "gamma": 90.0}}}, "values": {"mean_surface_energy_J_per_m2": 1.3, "work_function_eV": [4.51, 4.57], "mean_tensile_surface_stress_averaged_over_directions_N_per_m": 0.0, "outer_atoms_move_out_from_slab_middle_A": [{"Ge": -0.1}, {"Ge": -0.14}]}, "ground_state": {"method": "r²SCAN", "program": "dft", "energy_above_hull_meV_per_atom": 37, "magnetic_order": "none"}, "run_times": {"this_property": ["The learned potential PET-OMat, first guess at the structure, which DFT may not use (7 atoms): 10 s on 4 vCPUs (Intel Xeon).", "The learned potential PET-OMat, screening and relaxations of candidate slabs, 4 runs (at most 112 atoms): from 31 s (1 face) to 4.2 min (15 faces) on 16 vCPUs, summing to 6.2 min.", "r²SCAN relaxation in a fixed cell, 2 runs (cell with vacuum): 23 s (21 atoms, 100 k-points, 4 steps) and 66 s (42 atoms, 32 k-points, 6 steps) on 16 vCPUs (AMD EPYC).", "r²SCAN relaxation in a fixed cell (21 atoms, 80 k-points, cell with vacuum, 5 steps): 2.4 min on 4 vCPUs (Intel Xeon Platinum 8488C).", "r²SCAN single point, 3 runs: from 29 s (21 atoms, 225 k-points, cell with vacuum) to 57 s (42 atoms, 60 k-points, cell with vacuum) on 16 vCPUs (AMD EPYC), summing to 2.1 min.", "r²SCAN single point, 3 runs: from 97 s (7 atoms, 3,150 k-points) to 3.1 min (7 atoms, 2,160 k-points) on 4 vCPUs (Intel Xeon), summing to 7.5 min.", "Together these used 3.3 vCPU-hours.", "These runs were for 3 cuts of its faces together."]}}